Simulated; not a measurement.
{"formula": "AuSe", "space_group": "C2/m", "property": "the formation energy and the cohesive energy", "method": {"name": "the RPA on formation and cohesion, starting from the crystal as relaxed in r²SCAN+rVV10", "program": "VASP 6.6.1", "as_run": ["VASP calculated the energy by the RPA, with exact exchange, on r²SCAN's orbitals, for the structure that r²SCAN+rVV10 relaxed, and moved no atom."], "by_quantity": ["formation energy, cohesive energy: RPA"], "in_general": "Exact exchange plus correlation in the random-phase approximation (RPA), on r²SCAN's orbitals, for the relaxed crystal, its elements and most free atoms, without vibrations. It takes metals and magnets. In our tests it missed 41 measured formation enthalpies by 0.05 eV per atom on average, and r²SCAN by 0.07. Twelve light insulators' cohesive energies were 0.1 to 0.4 eV per atom below the measurements in Goldzak et al. (2022). VASP gives the exchange and correlation energies. In a second check, our DFT code repeats them for the crystal and most elements, but no free atom. Our own scripts combine and extrapolate runs with several cutoffs, k-meshes, boxes and frozen cores.", "caveats": ["The error is judged from the changes with the k-mesh and from tests against a second program. The cohesive energy's error also has an allowance for the free atoms, which is largest, and partly a guess, for an open d shell. Both errors leave out the RPA's own error.", "The RPA's orbitals, r²SCAN's and not PBEsol's, were chosen here partly because they matched measured energies and volumes slightly better, in tests that may have included this crystal.", "Another known form has the same space group, so a measurement may be of that."]}, "notes": ["VASP calculated the energy by the RPA, with exact exchange, on r²SCAN's orbitals, for the structure that r²SCAN+rVV10 relaxed, and moved no atom.", "The error is judged from the changes with the k-mesh and from tests against a second program. The cohesive energy's error also has an allowance for the free atoms, which is largest, and partly a guess, for an open d shell. Both errors leave out the RPA's own error. Between two forms of one formula the elements cancel, which usually leaves an error of 0.01 to 0.025 eV per atom. The calculations went as far as 100 k-points for AuSe."], "values": {"formation_energy_by_the_RPA_in_eV_per_atom": -0.05, "cohesive_energy_by_the_RPA_in_eV_per_atom": 2.88}, "structure": {"cell": {"a": 8.332, "b": 3.685, "c": 6.345, "beta": 105.82}, "sites": [["Au", "2a", 0, 0, 0], ["Au", "2d", 0, 0.5, 0.5], ["Se", "4i", 0.1594, 0, 0.7312]], "relaxed_in": "r²SCAN+rVV10", "starting_structure": "a measured one from the Crystallography Open Database"}, "notes_on_the_results": {"notes": ["Formation energy by the RPA: −0.05 ± 0.03 eV per atom, from fcc Au (space group Fm-3m) and trigonal Se (space group P3_121), whose energies were found beforehand. Solid Au and Se are as r²SCAN+rVV10 relaxed them.", "r²SCAN+rVV10 itself gives a formation energy of −0.088 eV per atom.", "Cohesive energy by the RPA: 2.88 ± 0.07 eV per atom, from free atoms, without zero-point motion. For comparison, it gives 3.29 for fcc Au and 2.37 for trigonal Se, in eV per atom.", "r²SCAN+rVV10 itself gives a cohesive energy of 3.35 eV per atom. On the same structure as the RPA, exact exchange alone gives 0.7 eV per atom."], "on_the_method": {"uncertainty_of_the_calculation": {"formation energy": "0.03 eV per atom", "cohesive energy": "0.07 eV per atom"}}}, "run_times": {"this_calculation": ["Choice of k-meshes: 1 s on 4 vCPUs (AMD EPYC).", "VASP, r²SCAN ground state (4 atoms, 3,888 k-points): 11 min on 16 vCPUs (Intel Xeon).", "VASP, RPA@r²SCAN total energy with its ground state (4 atoms, 18 k-points, 400 eV cutoff, all bands, 267 eV response cutoff): 13 min on 32 vCPUs (AMD EPYC).", "VASP, EXX@r²SCAN energy with its ground state, 2 runs (4 atoms, 18 k-points): 30 to 46 s each on 16 vCPUs.", "VASP, RPA@r²SCAN total energy at reduced cutoffs with its ground state (4 atoms, 18 k-points, 320 eV cutoff, bands to 171 eV, 116 eV response cutoff): 71 s on 16 vCPUs (Intel Xeon).", "VASP, RPA@r²SCAN total energy at reduced cutoffs with its ground state, 2 runs (4 atoms, 320 eV cutoff, bands to 171 eV, 116 eV response cutoff): 2.5 min (48 k-points) and 11 min (100 k-points) on 32 vCPUs.", "Together these used 18 vCPU-hours."]}}